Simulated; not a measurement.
{"series": "Ions by the loss of F from MF4(AsH3), in the gas", "what_changes": "the central atom, M", "about": "These values are gathered from the members' own records, and the series may have further members that aren't given here. A pair of members is compared in the methods that have both. The methods disagree on it if two put it in opposite orders, each by more than any stated margin, and it's otherwise too close to tell if one is within that margin. Signs are counted likewise. A percentage is null where the mean size is within the margin. Agreement between methods doesn't show that they're right.", "quantities": [{"quantity": "the threshold at 0 K of dissociative attachment, with the electron on what is lost, in eV"}, {"quantity": "the threshold at 0 K of dissociative ionisation, in eV", "methods_and_checks": ["A threshold is the least energy that an electron has to bring for the parts at rest, with no barrier or resonance calculated, and a negative one means that the step gives out energy. Single points in PySCF, in a triple-zeta basis with diffuse functions (quadruple zeta for CCSD(T)), on ωB97X-D3(BJ) structures, with a shared spin–orbit shift and, unless the value is vertical, zero-point energy. A member may never have been made. Each ion has the lowest form that any start reached. Other isomers weren't searched for, and may lie lower. The check that follows covers only the members that are marked as within it. On 16 measured thresholds of dissociative ionisation (of halomethanes, three hydrides and three carbonyls), ωB97M-V is off by a mean of 0.25 eV (2.1%), which passes the limit of 3% that was set beforehand, as do its trends."], "members": [{"member": "e⁻ + TiF4(AsH3) → TiF3(AsH3)⁺ + F + 2 e⁻", "ωB97M-V": 12.87, "PBE0-D3(BJ)": 12.72, "r²SCAN-D4": 12.9, "B2GP-PLYP-D3(BJ)": 12.79, "CCSD(T)": 12.92}, {"member": "e⁻ + ZrF4(AsH3) → ZrF3(AsH3)⁺ + F + 2 e⁻", "ωB97M-V": 12.97, "PBE0-D3(BJ)": 12.79, "r²SCAN-D4": 12.95, "B2GP-PLYP-D3(BJ)": 12.93, "CCSD(T)": 13.0}, {"member": "e⁻ + HfF4(AsH3) → HfF3(AsH3)⁺ + F + 2 e⁻", "ωB97M-V": 13.09, "PBE0-D3(BJ)": 12.9, "r²SCAN-D4": 13.09, "B2GP-PLYP-D3(BJ)": 13.05, "CCSD(T)": 13.1}, {"member": "e⁻ + SnF4(AsH3) → SnF3(AsH3)⁺ + F + 2 e⁻", "ωB97M-V": 12.37, "PBE0-D3(BJ)": 12.2, "r²SCAN-D4": 12.41, "B2GP-PLYP-D3(BJ)": 12.29, "CCSD(T)": 12.39}], "agreement": {"margin": 0.05, "all methods": {"on_each_member's_sign": {"agree": 4, "disagree": 0}, "on_each_pair's_order": {"disagree": 0, "too_close_to_tell": 1}}, "PBE0-D3(BJ) against ωB97M-V": {"on_each_member's_sign": {"agree": 4, "disagree": 0}, "on_each_pair's_order": {"agree": 6, "disagree": 0}, "mean_difference": -0.172, "mean_absolute_difference_as_percent_of_the_mean_size": 1.3, "mean_absolute_difference_in_changes_between_members_as_percent_of_their_mean_size": 5.8}, "r²SCAN-D4 against ωB97M-V": {"on_each_member's_sign": {"agree": 4, "disagree": 0}, "on_each_pair's_order": {"disagree": 0, "too_close_to_tell": 1}, "mean_difference": 0.0125, "mean_absolute_difference_as_percent_of_the_mean_size": 0.2, "mean_absolute_difference_in_changes_between_members_as_percent_of_their_mean_size": 9.3}, "B2GP-PLYP-D3(BJ) against ωB97M-V": {"on_each_member's_sign": {"agree": 4, "disagree": 0}, "on_each_pair's_order": {"agree": 6, "disagree": 0}, "mean_difference": -0.06, "mean_absolute_difference_as_percent_of_the_mean_size": 0.5, "mean_absolute_difference_in_changes_between_members_as_percent_of_their_mean_size": 7.1}, "CCSD(T) against ωB97M-V": {"on_each_member's_sign": {"agree": 4, "disagree": 0}, "on_each_pair's_order": {"agree": 6, "disagree": 0}, "mean_difference": 0.0275, "mean_absolute_difference_as_percent_of_the_mean_size": 0.2, "mean_absolute_difference_in_changes_between_members_as_percent_of_their_mean_size": 5.8}}}, {"quantity": "the threshold at 0 K of dissociative attachment, with the electron on what remains, in eV"}]}